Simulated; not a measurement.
{"material": "amorphous SiO₂/largely crystalline HfO₂ with an oxide layer of 50% Sc and 50% Sr", "family": "dipole layers between amorphous silica and largely crystalline hafnia", "design": {"dopant": "Sr", "codopant": "Sc", "share": 50}, "added_cations_1e14_per_cm2": {"Sc": 3.63, "Sr": 3.63}, "method": "Learned potentials made this structure. NEP89 quenched the two films, and PET-MAD relaxed them, and then, with every mass set to 25 u, melted the middle of the stack at 5000 K, held it at 3200 K for 4.5 ps, cooled it to 1400 K in 9 ps and then to 100 K, and relaxed it. r²SCAN at 500 eV (PAW, Γ point, dipole correction) then relaxed it for up to 12 steps, towards 0.12 eV/Å. Atoms tagged 0 stayed where the potentials put them, and those tagged 2 moved as one body. The undoped stacks' and crystalline oxides' values were calculated beforehand in the DFT code, with the same PAW files. A threshold shift is the vacuum step of a blank, which is the same stack with a layer of HfO₂, less this stack's.", "check_against_measurements": "This method missed its check: for six elements, differences between mean shifts were 0.32 V off, where 0.25 was allowed and predicting no change gives 0.44. That supports a large change's direction, and not its size. The other quantities are unchecked. Measured with Sc alone, in other stacks: −0.05 V for a whole film of its oxide, with fixed charge taken out (Adachi et al., ECS Transactions 11(4), 157, 2007). Measured with Sr alone, in other stacks: the most negative of five caps of unknown dose (Kirsch et al., Applied Physics Letters, 2008), whose shifts were 0.25 to 0.6 V in size (Sivasubramani et al., VLSI Symposium 2007).", "limits": "There is no silicon channel, gate metal or fixed charge, and the layer was put at the interface by hand. The potentials have no explicit long-range electrostatics. PET-MAD's energies favour large dipoles more than r²SCAN's do, so it probably exaggerates differences between layers. The slab's free faces can set its gap. The melt's height is fixed by an assumed volume for each oxide, which the added thickness mostly repeats.", "note": "This is one small glass. Its step scatters from glass to glass by 0.6 to 1.2 V, depending on the layer, so only the mean of many is a prediction. A state's shares are as the DFT code divides it among the atoms, and another division would give other shares.", "zero_of_the_shifts": "The blank only adds HfO₂ to HfO₂, which should shift nothing, yet its vacuum step lies 0.26 ± 0.05 V from that of the stack with no layer, for an unknown cause. So the zero of these shifts is unsure by about that much, and those from the blank were mostly more negative than the measured ones.", "threshold_shift_of_all_cells_V": {"mean": -0.715, "standard_error": 0.079, "cells": 128, "mean_from_the_stack_with_no_layer": -0.45}, "r2SCAN": {"vacuum_step_hafnia_less_silica_eV": -1.407, "slab_gap_eV": 3.86, "highest_filled_state_shares": {"O": 0.94, "Si": 0.02, "Hf": 0.02, "Sr": 0.01, "Sc": 0.01}, "lowest_empty_state_shares": {"O": 0.25, "Si": 0.03, "Hf": 0.0, "Sr": 0.01, "Sc": 0.7}, "threshold_shift_V": 0.64, "largest_force_left_eV_per_angstrom": 0.085, "dopants": {"Sc": {"effective_coordination_number": 4.41, "oxygen_bond_angstrom": 2.052, "share_of_its_oxygens_on_Si": 0.6, "share_of_its_oxygens_on_Hf": 0.4}, "Sr": {"effective_coordination_number": 6.11, "oxygen_bond_angstrom": 2.607, "share_of_its_oxygens_on_Si": 0.74, "share_of_its_oxygens_on_Hf": 0.52}}, "Si_O_Si_bridges": 37, "oxygens_on_one_Si": 22, "O_O_bonds": 0}, "structure_from_the_learned_potentials": {"cell_angstrom": [10.5, 10.5, 29.0], "elements": "O Si Si O O Si Si O O Si O O O O O O Si Si O O O O O Si O O O O O Si O O Si Si Si O O O O O Si O Si O O Si O Si O O O O O O Si Si Si O Si O Si O O O O O Si Si Si O O O O O Hf O O O O O Hf O Hf O Hf O O O O Hf O O O O O Hf O Hf Hf O Hf O O Hf Hf O O O O Hf O O Hf O O Hf Hf O Hf Hf O Hf Hf O O O Hf O O O O Hf O Hf O O Hf Hf O O O O O O O Sr Sr O Sc O Sc O Sr Sc O Sr Sc O O O O O", "tags": "100010010110110111110011000011111010011100101100100110011100101100100111222212212121221211222221122221211212112212211212111111212112211222111111111111111111111111", "positions_angstrom": [[3.487, 3.608, 13.66], [0.858, 0.258, 6.646], [0.683, 7.931, 6.298], [0.767, 7.976, 7.929], [7.197, 1.743, 10.457], [5.648, 7.048, 6.553], [1.409, 3.101, 6.711], [7.242, 6.954, 13.416], [6.904, 7.275, 5.501], [3.315, 10.241, 10.293], [9.784, 8.603, 12.646], [8.52, 2.298, 8.174], [0.891, 0.078, 12.291], [4.688, 9.523, 9.889], [2.857, 6.079, 8.018], [2.225, 9.029, 9.972], [8.244, 3.371, 16.64], [7.324, 1.106, 11.961], [0.732, 5.231, 9.443], [4.948, 7.862, 15.762], [10.346, 3.455, 6.453], [1.143, 9.414, 5.764], [2.75, 6.096, 10.916], [10.042, 9.928, 11.726], [4.306, 6.373, 5.897], [8.108, 4.556, 6.952], [7.948, 8.412, 7.585], [8.141, 2.042, 5.701], [6.268, 10.292, 11.988], [7.957, 2.836, 9.585], [1.314, 1.119, 14.934], [5.368, 5.443, 12.321], [5.852, 6.979, 12.564], [8.178, 8.204, 5.965], [6.03, 9.242, 10.746], [1.36, 10.481, 8.169], [1.685, 6.778, 5.77], [3.24, 1.169, 9.481], [7.066, 9.495, 9.561], [8.382, 4.287, 19.743], [8.206, 0.493, 6.254], [6.148, 6.028, 7.701], [8.783, 6.256, 16.342], [6.993, 0.261, 7.349], [4.427, 4.308, 16.117], [3.432, 7.229, 15.762], [1.627, 2.932, 8.298], [8.802, 3.104, 6.777], [10.218, 9.441, 10.121], [5.395, 8.51, 7.282], [6.852, 3.969, 9.203], [9.177, 3.597, 10.371], [3.344, 4.083, 9.629], [9.749, 0.4, 6.768], [2.838, 5.842, 6.424], [2.523, 2.614, 9.673], [9.733, 5.19, 10.181], [9.765, 5.747, 11.651], [6.639, 9.308, 8.018], [1.596, 1.596, 6.078], [3.221, 4.492, 15.018], [2.412, 4.269, 6.138], [6.18, 7.69, 11.132], [7.004, 2.226, 13.04], [9.667, 7.594, 5.775], [8.064, 9.692, 5.26], [2.347, 5.473, 9.455], [0.899, 9.18, 9.02], [7.376, 5.182, 8.27], [8.608, 5.848, 9.143], [3.193, 6.078, 14.59], [2.274, 2.697, 11.305], [4.54, 6.529, 21.929], [4.21, 8.279, 23.74], [3.062, 10.029, 23.314], [7.019, 4.779, 23.694], [9.093, 6.166, 17.932], [9.463, 8.282, 23.737], [7.062, 10.032, 21.734], [3.259, 6.526, 17.214], [0.398, 1.279, 22.208], [6.911, 3.544, 17.569], [5.655, 4.778, 22.216], [0.609, 8.541, 20.0], [3.065, 3.029, 23.312], [1.767, 4.784, 23.69], [5.29, 10.279, 16.477], [7.068, 6.523, 21.732], [7.686, 7.451, 16.152], [7.341, 10.204, 19.633], [4.538, 3.029, 21.921], [4.536, 10.032, 21.93], [9.789, 6.533, 21.924], [1.765, 1.279, 23.68], [9.462, 4.784, 23.74], [4.188, 0.474, 18.176], [6.086, 6.604, 18.149], [8.318, 6.53, 23.317], [5.653, 1.281, 22.219], [9.46, 1.275, 23.736], [8.316, 3.03, 23.322], [7.821, 9.872, 17.654], [1.812, 3.033, 21.728], [9.972, 3.052, 19.402], [2.832, 3.128, 19.85], [7.068, 3.03, 21.736], [5.873, 1.17, 20.092], [9.788, 3.033, 21.932], [0.306, 1.331, 20.167], [8.683, 8.26, 14.302], [9.782, 10.029, 21.919], [7.021, 8.279, 23.686], [6.711, 2.982, 19.554], [1.812, 10.026, 21.727], [1.817, 6.529, 21.728], [1.41, 2.366, 16.559], [7.59, 6.233, 19.521], [4.207, 1.284, 23.74], [6.294, 8.532, 17.218], [3.064, 6.528, 23.315], [0.388, 0.496, 17.513], [5.184, 9.55, 14.42], [4.683, 5.061, 18.06], [1.454, 3.007, 18.482], [0.503, 4.581, 20.178], [9.929, 9.515, 15.45], [0.403, 4.783, 22.213], [8.28, 1.6, 19.314], [1.769, 8.281, 23.684], [8.047, 2.034, 15.762], [3.021, 1.041, 19.764], [8.316, 10.029, 23.316], [7.018, 1.284, 23.695], [1.361, 10.258, 19.443], [7.754, 8.2, 19.77], [4.209, 4.775, 23.735], [0.402, 8.283, 22.209], [5.65, 8.28, 22.216], [7.159, 9.616, 14.619], [4.1, 0.638, 14.124], [3.262, 5.037, 19.414], [4.701, 8.008, 13.143], [8.288, 4.753, 15.748], [5.541, 9.447, 18.921], [8.808, 0.448, 11.96], [8.182, 4.632, 13.02], [2.104, 8.04, 12.502], [1.797, 4.059, 15.641], [2.391, 1.246, 13.016], [2.648, 9.659, 17.953], [3.696, 4.481, 11.794], [2.491, 8.44, 15.205], [5.553, 2.262, 15.147], [1.372, 9.909, 15.998], [9.715, 3.142, 17.332], [1.332, 6.483, 18.998], [9.018, 0.393, 16.521], [3.331, 10.399, 11.867], [5.934, 4.889, 20.009], [4.642, 2.979, 18.75], [9.788, 6.719, 15.156], [3.197, 1.618, 16.835]]}, "structure_after_r2SCAN": {"cell_angstrom": [10.5, 10.5, 29.0], "elements": "O Si Si O O Si Si O O Si O O O O O O Si Si O O O O O Si O O O O O Si O O Si Si Si O O O O O Si O Si O O Si O Si O O O O O O Si Si Si O Si O Si O O O O O Si Si Si O O O O O Hf O O O O O Hf O Hf O Hf O O O O Hf O O O O O Hf O Hf Hf O Hf O O Hf Hf O O O O Hf O O Hf O O Hf Hf O Hf Hf O Hf Hf O O O Hf O O O O Hf O Hf O O Hf Hf O O O O O O O Sr Sr O Sc O Sc O Sr Sc O Sr Sc O O O O O", "tags": "100010010110110111110011000011111010011100101100100110011100101100100111222212212121221211222221122221211212112212211212111111212112211222111111111111111111111111", "positions_angstrom": [[3.237, 3.585, 13.571], [0.858, 0.258, 6.646], [0.683, 7.931, 6.298], [0.767, 7.976, 7.929], [7.131, 1.688, 10.36], [5.648, 7.048, 6.553], [1.409, 3.101, 6.711], [7.086, 6.873, 13.265], [6.904, 7.275, 5.501], [3.306, 10.224, 10.252], [9.481, 8.554, 12.463], [8.52, 2.298, 8.174], [0.799, -0.12, 12.275], [4.668, 9.509, 9.813], [2.857, 6.079, 8.018], [2.211, 9.005, 9.959], [7.978, 3.335, 16.373], [7.228, 1.082, 11.875], [0.692, 5.182, 9.369], [4.666, 7.892, 15.501], [10.346, 3.455, 6.453], [1.143, 9.414, 5.764], [2.649, 6.073, 10.876], [9.91, 9.891, 11.654], [4.306, 6.373, 5.897], [8.108, 4.556, 6.952], [7.948, 8.412, 7.585], [8.141, 2.042, 5.701], [6.218, 10.213, 11.945], [7.93, 2.819, 9.574], [1.067, 1.174, 14.729], [5.234, 5.374, 12.212], [5.704, 6.914, 12.416], [8.178, 8.204, 5.965], [5.982, 9.172, 10.681], [1.36, 10.481, 8.169], [1.685, 6.778, 5.77], [3.264, 1.161, 9.446], [7.066, 9.478, 9.56], [7.989, 4.277, 19.447], [8.206, 0.493, 6.254], [6.148, 6.028, 7.701], [8.555, 6.21, 16.15], [6.993, 0.261, 7.349], [4.146, 4.382, 15.948], [3.155, 7.268, 15.517], [1.627, 2.932, 8.298], [8.802, 3.104, 6.777], [10.171, 9.451, 10.054], [5.395, 8.51, 7.282], [6.852, 3.969, 9.203], [9.124, 3.589, 10.399], [3.307, 4.059, 9.634], [9.749, 0.4, 6.768], [2.838, 5.842, 6.424], [2.501, 2.577, 9.644], [9.726, 5.169, 10.164], [9.819, 5.737, 11.627], [6.639, 9.308, 8.018], [1.596, 1.596, 6.078], [2.927, 4.522, 14.874], [2.412, 4.269, 6.138], [6.095, 7.602, 10.986], [6.812, 2.207, 12.906], [9.667, 7.594, 5.775], [8.064, 9.692, 5.26], [2.301, 5.442, 9.416], [0.899, 9.18, 9.02], [7.376, 5.182, 8.27], [8.595, 5.845, 9.153], [2.906, 6.088, 14.362], [2.121, 2.629, 11.229], [4.118, 6.535, 21.614], [3.788, 8.284, 23.425], [2.639, 10.035, 22.999], [6.597, 4.785, 23.378], [8.848, 6.134, 17.732], [9.041, 8.288, 23.422], [6.64, 10.038, 21.419], [2.949, 6.596, 16.973], [-0.024, 1.285, 21.892], [6.61, 3.458, 17.246], [5.232, 4.784, 21.9], [0.234, 8.559, 19.695], [2.642, 3.034, 22.996], [1.345, 4.79, 23.375], [5.007, 10.299, 16.256], [6.645, 6.529, 21.417], [7.447, 7.383, 15.951], [7.032, 10.186, 19.355], [4.116, 3.035, 21.606], [4.114, 10.038, 21.614], [9.367, 6.538, 21.609], [1.343, 1.285, 23.365], [9.04, 4.79, 23.425], [3.901, 0.412, 17.955], [5.8, 6.642, 17.9], [7.896, 6.535, 23.002], [5.23, 1.287, 21.904], [9.038, 1.281, 23.42], [7.894, 3.036, 23.007], [7.562, 9.876, 17.399], [1.39, 3.039, 21.412], [9.613, 3.057, 19.16], [2.56, 3.11, 19.6], [6.646, 3.035, 21.421], [5.475, 1.148, 19.744], [9.366, 3.039, 21.617], [-0.088, 1.292, 19.867], [8.462, 8.206, 14.152], [9.36, 10.035, 21.604], [6.599, 8.285, 23.371], [6.348, 2.98, 19.237], [1.39, 10.032, 21.412], [1.394, 6.534, 21.412], [1.137, 2.374, 16.377], [7.276, 6.251, 19.273], [3.785, 1.289, 23.424], [6.053, 8.542, 16.913], [2.642, 6.534, 23.0], [0.113, 0.509, 17.238], [4.957, 9.587, 14.156], [4.328, 5.154, 17.877], [1.121, 2.995, 18.302], [0.051, 4.648, 19.886], [9.701, 9.503, 15.212], [-0.019, 4.789, 21.898], [7.918, 1.602, 19.064], [1.347, 8.287, 23.369], [7.817, 2.019, 15.465], [2.69, 1.031, 19.51], [7.894, 10.034, 23.001], [6.596, 1.289, 23.38], [1.027, 10.261, 19.157], [7.522, 8.207, 19.508], [3.787, 4.781, 23.419], [-0.02, 8.288, 21.894], [5.228, 8.286, 21.9], [6.91, 9.531, 14.572], [3.876, 0.706, 14.033], [2.867, 5.056, 19.183], [4.556, 7.972, 12.929], [8.049, 4.734, 15.516], [5.264, 9.372, 18.655], [8.752, 0.504, 11.904], [8.089, 4.577, 12.866], [1.826, 7.913, 12.393], [1.506, 4.109, 15.503], [2.229, 1.217, 12.916], [2.349, 9.632, 17.696], [3.553, 4.461, 11.761], [2.225, 8.464, 14.922], [5.276, 2.319, 15.052], [1.118, 9.936, 15.741], [9.425, 3.116, 17.093], [0.943, 6.49, 18.694], [8.74, 0.38, 16.244], [3.3, 10.396, 11.816], [5.563, 4.912, 19.72], [4.319, 3.054, 18.488], [9.598, 6.696, 15.008], [2.917, 1.642, 16.662]]}, "run_times": ["melt and quench of 2 cells with the learned potential PET-MAD, 64 runs (162 atoms): 1,805 to 4,701 s each on 4 vCPUs (AMD EPYC, Intel Xeon).", "r²SCAN relaxation, 128 runs (162 atoms): 118 to 1,779 s each on 16 vCPUs (AMD EPYC, Intel Xeon).", "HSE06 single point, 4 runs (162 atoms): 430 to 992 s each on 16 vCPUs (AMD EPYC, Intel Xeon)."]}